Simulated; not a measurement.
{"formula": "Ca5Pt4Ag", "space_group": "P4/mmm", "property": "electric field gradients and quadrupole couplings", "method": {"name": "r²SCAN", "program": "dft", "known_error": "These runs use's own PAW data, which differ from the ground state's."}, "notes": ["The gradients are for atoms at rest. Vzz is the tensor's principal value of largest size. A coupling is the size of eQVzz/h, for the isotope's tabulated quadrupole moment Q (Stone, IAEA, INDC(NDS)-0833, 2021). A site's number counts its element's sites in the structure's order.", "Spin–orbit coupling is left out, which can move the gradients at and beside Pt. In our tests it moved some heavy elements' by next to nothing, and Bi's in Bi₂Se₃ by over half."], "caution": "Some of these results are doubtful; see the notes after them.", "structure": {"cell": {"a": 3.503, "c": 17.632}, "sites": [["Ca", "1a", 0, 0, 0], ["Ca", "2g", 0, 0, 0.1926], ["Ca", "2g", 0, 0, 0.3849], ["Pt", "2h", 0.5, 0.5, 0.097], ["Pt", "2h", 0.5, 0.5, 0.2922], ["Ag", "1d", 0.5, 0.5, 0.5]], "relaxed_in": "r²SCAN", "starting_structure": "a calculated one from the Alexandria database"}, "values": {"sites": {"Ca1": {"Vzz_1e21_V_per_m2": 0.35, "asymmetry": 0.0, "isotope": "43Ca", "quadrupole_coupling_size_MHz": 0.345, "highest_NQR_line_MHz": 0.074}, "Ca2": {"Vzz_1e21_V_per_m2": 0.35, "asymmetry": 0.0, "isotope": "43Ca", "quadrupole_coupling_size_MHz": 0.341, "highest_NQR_line_MHz": 0.073}, "Ca3": {"Vzz_1e21_V_per_m2": 0.01}, "Pt1": {"Vzz_1e21_V_per_m2": -0.43, "asymmetry": 0.0, "Vzz_axis": "along c"}, "Pt2": {"Vzz_1e21_V_per_m2": -0.6, "asymmetry": 0.0, "Vzz_axis": "along c"}, "Ag": {"Vzz_1e21_V_per_m2": 1.49, "asymmetry": 0.0}}}, "ground_state": {"method": "r²SCAN", "program": "dft", "energy_above_hull_meV_per_atom": 42, "magnetic_order": "none"}, "notes_on_the_results": {"notes": ["At Pt1, a coarser mesh of k-points changes the gradient by 23%.", "By Löwdin's projections in the DFT code, Pt1's d orbitals hold 9.23 electrons, and dxy + dx²−y² − (dxz + dyz)/2 − dz² is +0.01, with z along the axis of Vzz; Pt2's d orbitals hold 9.23 electrons, and dxy + dx²−y² − (dxz + dyz)/2 − dz² is 0.00, with z along the axis of Vzz. These counts move charge from anions to cations, so they compare only between sites with like neighbours, and to about 0.03 electron. A positive imbalance makes Vzz more positive, but uneven p orbitals, which aren't counted, often outweigh it.", "The gradient at Pt1 and Pt2 is what is left of large parts that cancel.", "At Ca1, Ca2, Ca3 and Ag, a coarser mesh of k-points may change the gradient by up to a quarter, or by 0.04 × 10²¹ V/m² where it is small.", "We haven't compared a gradient at Pt1 and Pt2 with measurement, so the known error doesn't cover it.", "At Ca3 the asymmetry comes out as 0.00, and 43Ca's coupling and highest NQR line as 0.0072 and 0.0015 MHz. Only Vzz is given as a value, and it shows only that the gradient is near zero, since in a metal so small a one may be mostly the k-mesh's noise."]}, "run_times": {"this_property": ["r²SCAN single point with electric field gradients (10 atoms, 1,944 k-points): 66 s on 4 vCPUs (Intel Xeon).", "r²SCAN single point with electric field gradients on a coarser k-mesh as a check (10 atoms, 900 k-points): 57 s on 4 vCPUs (Intel Xeon).", "r²SCAN single point (10 atoms, 392 k-points): 34 s on 4 vCPUs (AMD EPYC).", "Together these used 10 vCPU-minutes."]}}